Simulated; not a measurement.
{"formula": "MgAg4", "space_group": "Immm", "property": "electric field gradients and quadrupole couplings", "method": {"name": "r²SCAN", "program": "dft", "known_error": "In our tests on 74 crystals, 83 quadrupole couplings of various elements lay typically 10% from the measured ones, and within 25% four times in five, though small ones can be far off."}, "notes": ["The gradients are for atoms at rest. Vzz is the tensor's principal value of largest size. A coupling is the size of eQVzz/h, for the isotope's tabulated quadrupole moment Q (Stone, IAEA, INDC(NDS)-0833, 2021). A site's number counts its element's sites in the structure's order.", "The remaining notes are on the crystal's structure and ground state.", "Another structure of this formula, one from Alexandria in space group I4/m, lies 22 meV per atom below the crystal."], "caution": "Some of these results are doubtful; see the notes after them.", "values": {"sites": {"Mg": {"Vzz_1e21_V_per_m2": -0.1, "asymmetry": 0.1, "Vzz_axis": "along b", "isotope": "25Mg", "quadrupole_coupling_size_MHz": 0.469, "highest_NQR_line_MHz": 0.14}, "Ag1": {"Vzz_1e21_V_per_m2": 0.97, "asymmetry": 0.32}, "Ag2": {"Vzz_1e21_V_per_m2": -1.78, "asymmetry": 0.91}}}, "structure": {"cell": {"a": 3.012, "b": 3.951, "c": 14.714}, "sites": [["Mg", "2a", 0, 0, 0], ["Ag", "4i", 0, 0, 0.2002], ["Ag", "4i", 0, 0, 0.4002]], "relaxed_in": "r²SCAN", "starting_structure": "a calculated one from the Alexandria database"}, "ground_state": {"method": "r²SCAN", "program": "dft", "energy_above_hull_meV_per_atom": 23, "magnetic_order": "none"}, "notes_on_the_results": {"notes": ["At Mg, a coarser mesh of k-points changes the gradient by 8%.", "At Ag1 and Ag2, a coarser mesh of k-points may change the gradient by up to a quarter, or by 0.04 × 10²¹ V/m² where it is small.", "Where the asymmetry is near 1, Vzz's sign and axis say little."]}, "run_times": {"this_property": ["r²SCAN single point with electric field gradients (5 atoms, 4,480 k-points): 8 s on 16 vCPUs (AMD EPYC).", "r²SCAN single point with electric field gradients (5 atoms, 2,160 k-points): 19 s on 4 vCPUs (AMD EPYC).", "Together these used 3.4 vCPU-minutes."]}}